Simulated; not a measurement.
{"formula": "HgBiAs", "space_group": "R3m", "property": "optical response and colour of a metal", "method": {"name": "r²SCAN+rVV10", "program": "dft", "known_error": "In our tests on 21 metals, its reflectance near 633 nm missed the measured one by 4 percentage points in the median, but by 19 to 28 in copper, TiN and AuAl₂, and in an earlier test by 38 in VN."}, "notes": ["The spectrum is that of independent particles, without local fields or spin–orbit coupling. The free electrons' damping isn't calculated, but taken as 0.1 eV. The transitions between bands are smeared by 0.1 eV, and their lifetimes, which would smooth peaks and dips, are left out.", "A reflectance is a flat surface's at normal incidence, and the colour is that of its mirror reflection in daylight. They and ε are means over polarisations. The film is free-standing and has that mean ε, and the sunlight is AM1.5G. The sphere is far smaller than the wavelength, and a value for a range is a mean over photon energy. The dip is the lowest clear local minimum from 390 to 750 nm, and its place is only rough.", "The lowest plasmon is taken as the first energy at which ε₁ rises through zero with an ε₂ under 2, or under 5 if that zero is sharp. The strongest peak of energy loss can lie far higher. Over 8 eV ε₁ often grazes zero, so the plasmon can be many eV wide, and another zero could have counted. Its energy hasn't been tested against measurement."], "values": {"unscreened_plasma_energy_of_free_electrons_eV": 2.68, "polarisation_of_plasmon_and_onset": "none, as they are those of the mean ε", "lowest_plasmon_eV": 12.26, "interband_onset_eV": 0.38, "reflectance_percent": {"450 nm": 61, "550 nm": 56, "633 nm": 50, "650 nm": 50}, "permittivity_at_633_nm": {"ε1": 19, "ε2": 20}, "dip_in_reflectance": {"wavelength_nm": 410, "reflectance_percent": 55}, "interband_ε2": {"0.5 eV": 5.5, "0.75 eV": 8.9, "1 eV": 7.8, "1.25 eV": 11, "1.5 eV": 15, "2 eV": 20, "3 eV": 22, "5 eV": 5.5}, "colour_CIELAB": {"L*": 79, "a*": -4, "b*": -4, "C*": 6}, "sunlight_absorbed_by_an_opaque_piece_percent": 50, "daylight_through_a_10_nm_film_percent": 14, "width_of_hyperbolic_range_eV": 0.0, "absorption_of_a_small_sphere_in_water_um2_per_um3": {"400 to 700 nm": 8.2, "700 to 1350 nm": 2.3}, "mean_interband_ε2_from_800_to_2500_nm": 10}, "structure": {"cell": {"a": 4.018, "c": 18.947}, "sites": [["Hg", "3a", 0, 0, 0], ["Bi", "3a", 0, 0, 0.4704], ["As", "3a", 0, 0, 0.2185]], "relaxed_in": "r²SCAN+rVV10", "starting_structure": "a calculated one from the Alexandria database"}, "ground_state": {"method": "r²SCAN+rVV10", "program": "dft", "energy_above_hull_meV_per_atom": 104, "magnetic_order": "none"}, "notes_on_the_results": {"notes": ["The mean ε₁ first rises through zero at 0.48 eV, but with an ε₂ of 11 that is too damped to count as a plasmon. The lowest zero that is sharp, or has little loss, is the plasmon at 12.26 eV.", "Up to 8 eV, the mean ε₂ of the transitions between bands has a local peak of 36 at 2.4 eV. It first reaches 1 at 0.38 eV. A clear window, in which it stays under 1 just above the plasmon, is looked for only where the plasmon lies under 5 eV.", "At 633 nm, depending on the polarisation, it reflects 47% across c and 56% along c, a contrast of 9 points.", "Between 0.5 and 5 eV, a small sphere of it in water absorbs with its most prominent peak at 0.52 eV, where its cross-section for each volume is 6.0 μm² per μm³ and ε is −2.7 + 6.6i for the polarisation that absorbs most. By 5 eV that cross-section has risen further, to 80. The sphere's plasmon needs ε₁ near −3.5 and a small ε₂.", "From 2.41 eV to 3.10 eV, ε₁ is negative for one polarisation and positive for another, and that is the widest of several such stretches. But to count as hyperbolic it has to be larger in size than ε₂ in both, and no such range is 0.05 eV wide. Within that stretch it comes nearest at 2.53 eV, where ε is 8.8 + 30i across c and −9.7 + 33i along c."]}, "run_times": {"this_property": ["r²SCAN+rVV10 single point with independent-particle optics (3 atoms, 864 k-points, 25 empty bands): 13 min on 4 vCPUs (AMD EPYC)."]}}